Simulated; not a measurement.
{"material": "amorphous C₇₀Si₂₃H₇ at 2.629 g/cm³", "family": "covalent amorphous films", "design": {"base": "C", "second": "H", "second_percent": 7, "third": "Si", "third_percent": 23, "fourth": null, "fourth_percent": 0, "packing": 94}, "nominal_atomic_percent": {"C": 70.0, "H": 7.0, "Si": 23.0}, "method": "One cell of this glass, which learned potentials quenched from the melt and DFT then relaxed. One cell's values scatter about the glass's. Springs hindered gas molecules from forming while it was hot, and where there is Si they also hinder any O from bonding to C or H. The density is an input. So fast a quench leaves far more dangling bonds than a real film has, and the composition may really crystallise or unmix. VASP then calculated the cells in r²SCAN+rVV10 at one k-point, without spin. A learned potential proposes how the ions follow a strain or a field, and directions in which it slides are pinned. That can leave one cell's modulus a fifth too high. The moduli are Voigt's averages, an upper bound. Neighbours are counted within 0.4 Å of the sum of their covalent radii but not across four-membered rings, and their means are over the atoms other than hydrogen. The mean bond length averages each kind of bond's median, and leaves out bonds to hydrogen. The formation energy is from the elements' crystals and molecules, with no correction. The electrons' responses are plain r²SCAN's. The spectrum is of independent electrons on a finer mesh, with the empty bands raised by HSE06's shift. The index is at 633 nm, from ε∞ in a finite field, with that spectrum's dispersion.", "check_against_measurements": {"summary": "Against measurements on deposited films, at their measured densities, this method's mean error, and its root-mean-square error in a change, were: Young's modulus 15% high and 31% (9 cases, and 4 with no value); index 31% high and 76% (10 cases, and 7 with no value); dielectric constant κ 4% low and 23% (13 cases, and 1 with no value). Over amorphous materials of all sorts, they were 1% high and 2% for 50 bond lengths, and 1% high and 13% for 53 coordination numbers. The index did no better than predicting no change. No formation energy or thermal conductivity was compared.", "properties": {"Young's modulus": {"bar": "missed, with an error in a change of 31%, against a bar of 22% and 143% for predicting no change", "least_change_taken_as_resolved": "37%"}, "dielectric constant κ": {"bar": "missed, with an error in a change of 23%, against a bar of 15% and 40% for predicting no change", "least_change_taken_as_resolved": "27%"}, "mean bond length": {"bar": "missed, with an error in a change of 2.7% among films, against a bar of 2% and 22% for predicting no change", "least_change_taken_as_resolved": "4%"}, "mean coordination number": {"bar": "missed, with an error in a change of 13% (15% among films), against a bar of 10% and 69% for predicting no change", "least_change_taken_as_resolved": "17%"}}, "failed": {"refractive index": "an error in a change of 76%, against a bar of 3.5% and 18% for predicting no change"}}, "atoms_in_the_cell": {"C": 74, "H": 8, "Si": 24}, "density_g_per_cm3": 2.629, "youngs_modulus_gpa": 228.3, "mean_coordination": 3.561, "mean_bond_length_angstrom": 1.703, "formation_energy_ev_per_atom": 0.473, "pressure_gpa": 2.829, "bulk_modulus_gpa": 161.946, "shear_modulus_gpa": 90.234, "hse06_gap_between_levels_at_gamma_ev": 0.644, "failures": ["It gave no response to a field. Its gap in r²SCAN is under 0.25 eV, which is too narrow for a finite field."], "structure_from_the_learned_potential": {"cubic_cell_side_angstrom": 9.974, "positions_angstrom": {"C": [[2.18, 4.816, 3.08], [8.138, 9.415, 2.558], [1.436, 7.249, 1.738], [7.737, 2.805, 2.821], [4.524, 5.43, 2.981], [8.71, 3.896, 2.461], [4.272, 0.419, 2.4], [3.33, 9.409, 2.455], [0.543, 2.891, 3.895], [1.022, 8.68, 2.024], [6.698, 2.292, 7.196], [1.651, 7.27, 0.203], [0.14, 8.567, 8.228], [9.0, 4.244, 6.388], [5.696, 8.226, 0.348], [1.133, 7.777, 7.404], [2.377, 6.109, 5.848], [0.445, 4.408, 5.932], [0.493, 6.464, 7.192], [9.139, 7.476, 8.834], [4.383, 7.842, 0.191], [6.858, 7.166, 0.342], [9.969, 7.292, 3.676], [6.247, 9.547, 0.113], [5.538, 0.289, 3.025], [3.383, 3.87, 9.103], [4.699, 4.272, 9.108], [5.758, 0.853, 9.828], [8.373, 0.565, 9.255], [5.041, 5.535, 9.719], [2.758, 7.046, 2.477], [5.023, 4.044, 3.073], [4.432, 1.381, 0.157], [7.451, 3.799, 9.231], [8.337, 4.877, 1.487], [8.069, 7.275, 1.255], [0.234, 6.399, 2.398], [2.337, 4.759, 9.482], [1.317, 1.966, 9.902], [2.602, 6.12, 9.749], [6.694, 6.21, 3.819], [4.965, 7.823, 3.247], [2.136, 9.622, 1.648], [3.168, 5.739, 2.736], [9.333, 6.247, 8.027], [7.706, 7.923, 9.1], [3.625, 8.075, 2.814], [1.482, 1.922, 3.194], [8.864, 7.146, 4.698], [3.396, 5.202, 5.661], [7.162, 4.608, 0.573], [8.873, 6.212, 1.607], [1.089, 5.596, 6.273], [0.726, 8.445, 3.511], [9.926, 8.95, 0.911], [7.679, 9.298, 9.83], [7.595, 7.226, 3.907], [9.702, 1.363, 6.571], [7.39, 9.49, 6.68], [3.897, 1.4, 1.41], [0.316, 8.027, 9.689], [5.405, 6.459, 3.295], [7.271, 8.649, 3.541], [4.516, 3.117, 3.978], [0.823, 5.063, 2.862], [1.194, 3.36, 5.193], [0.129, 1.483, 3.669], [7.451, 2.333, 4.24], [3.992, 6.488, 9.892], [5.853, 8.882, 3.382], [6.338, 5.8, 0.192], [9.934, 3.993, 3.106], [1.442, 9.12, 4.648], [8.483, 8.703, 1.325]], "H": [[2.208, 9.77, 4.231], [2.295, 1.621, 3.866], [3.911, 7.245, 7.922], [2.652, 9.502, 8.776], [6.33, 0.644, 2.341], [7.018, 5.193, 4.008], [1.339, 3.218, 7.754], [1.959, 7.527, 8.09]], "Si": [[8.219, 8.993, 5.131], [8.181, 2.596, 5.951], [5.118, 5.506, 6.174], [0.039, 0.314, 5.046], [8.309, 6.146, 6.27], [2.077, 1.533, 1.529], [0.876, 3.661, 9.308], [1.404, 2.108, 6.567], [7.114, 1.903, 9.002], [4.64, 7.682, 6.709], [2.877, 3.869, 4.54], [9.783, 0.856, 0.414], [6.825, 7.889, 7.387], [6.247, 3.431, 1.838], [5.83, 0.821, 6.478], [9.016, 0.049, 7.638], [8.948, 4.434, 8.328], [2.335, 8.069, 5.987], [3.135, 2.005, 8.908], [3.311, 0.759, 6.969], [2.798, 8.795, 0.085], [6.031, 3.917, 7.866], [5.734, 1.684, 4.362], [8.738, 1.196, 2.494]]}}, "structure_relaxed_by_dft": {"cubic_cell_side_angstrom": 9.974, "positions_angstrom": {"C": [[2.177, 4.822, 3.085], [8.101, 9.448, 2.516], [1.442, 7.248, 1.736], [7.716, 2.798, 2.811], [4.512, 5.421, 2.995], [8.696, 3.906, 2.447], [4.267, 0.428, 2.426], [3.331, 9.418, 2.489], [0.536, 2.9, 3.912], [1.019, 8.67, 2.026], [6.663, 2.209, 7.188], [1.659, 7.27, 0.192], [0.164, 8.565, 8.24], [9.008, 4.23, 6.375], [5.697, 8.197, 0.369], [1.144, 7.782, 7.411], [2.429, 6.101, 5.882], [0.468, 4.405, 5.94], [0.514, 6.478, 7.177], [9.154, 7.479, 8.836], [4.386, 7.829, 0.2], [6.866, 7.155, 0.331], [0.013, 7.259, 3.664], [6.239, 9.525, 0.118], [5.542, 0.279, 3.033], [3.353, 3.845, 9.125], [4.687, 4.237, 9.11], [5.74, 0.814, 9.827], [8.374, 0.55, 9.257], [5.042, 5.516, 9.681], [2.763, 7.057, 2.475], [4.993, 4.022, 3.061], [4.402, 1.33, 0.143], [7.422, 3.813, 9.159], [8.378, 4.862, 1.415], [8.067, 7.264, 1.267], [0.247, 6.387, 2.374], [2.32, 4.746, 9.486], [1.301, 1.957, 9.911], [2.603, 6.12, 9.733], [6.695, 6.196, 3.788], [4.953, 7.816, 3.288], [2.14, 9.61, 1.658], [3.162, 5.748, 2.753], [9.327, 6.266, 7.995], [7.721, 7.896, 9.117], [3.623, 8.083, 2.852], [1.478, 1.939, 3.216], [8.865, 7.117, 4.66], [3.469, 5.217, 5.7], [7.179, 4.608, 0.5], [8.894, 6.205, 1.567], [1.121, 5.601, 6.278], [0.744, 8.417, 3.515], [9.927, 8.936, 0.909], [7.694, 9.277, 9.859], [7.613, 7.206, 3.812], [9.683, 1.366, 6.578], [7.484, 9.414, 6.681], [3.888, 1.39, 1.408], [0.326, 8.008, 9.692], [5.395, 6.451, 3.304], [7.268, 8.638, 3.496], [4.485, 3.06, 3.937], [0.814, 5.063, 2.862], [1.203, 3.38, 5.208], [0.108, 1.503, 3.671], [7.401, 2.405, 4.28], [3.984, 6.467, 9.873], [5.85, 8.874, 3.389], [6.352, 5.786, 0.15], [9.917, 4.009, 3.125], [1.425, 9.117, 4.639], [8.47, 8.709, 1.285]], "H": [[2.186, 9.783, 4.224], [2.28, 1.608, 3.893], [3.995, 7.923, 8.059], [2.63, 9.523, 8.754], [6.374, 0.602, 2.358], [7.008, 5.178, 4.023], [1.34, 3.206, 7.753], [1.992, 7.522, 8.078]], "Si": [[8.253, 8.95, 5.092], [8.153, 2.581, 5.946], [5.119, 5.652, 6.368], [0.036, 0.336, 5.048], [8.294, 6.108, 6.222], [2.064, 1.525, 1.555], [0.85, 3.67, 9.392], [1.381, 2.115, 6.611], [7.108, 1.872, 8.99], [4.668, 7.957, 6.736], [2.886, 3.88, 4.551], [9.788, 0.836, 0.409], [6.867, 7.831, 7.392], [6.245, 3.468, 1.81], [5.859, 0.638, 6.457], [9.03, 0.029, 7.646], [8.962, 4.434, 8.308], [2.342, 8.17, 6.012], [3.072, 1.979, 8.936], [3.225, 0.663, 6.933], [2.806, 8.795, 0.077], [6.003, 3.859, 7.843], [5.732, 1.663, 4.379], [8.726, 1.213, 2.454]]}}, "run_times": ["melt and quenches on learned NEPs in LAMMPS, and an anneal on PET-MAD-S 1.6, 6 runs (102 to 106 atoms): 4,382 to 6,013 s each on 4 vCPUs (AMD EPYC).", "r²SCAN+rVV10 relaxation in VASP, 4 runs (102 to 106 atoms): 335 to 542 s each on 16 vCPUs (AMD EPYC, Intel Xeon).", "r²SCAN response to a field in VASP (102 atoms): 2,210 s on 16 vCPUs (AMD EPYC).", "r²SCAN+rVV10 force constants in VASP (102 atoms): 514 s on 16 vCPUs (AMD EPYC).", "r²SCAN+rVV10 elastic constants in VASP, 4 runs (102 to 106 atoms): 585 to 1,429 s each on 16 vCPUs (AMD EPYC, Intel Xeon).", "HSE06 levels in VASP, 3 runs (102 to 106 atoms): 55 to 143 s each on 16 vCPUs (AMD EPYC, Intel Xeon).", "r²SCAN optical spectrum in VASP, 3 runs (102 to 106 atoms): 212 to 461 s each on 16 vCPUs (AMD EPYC, Intel Xeon).", "r²SCAN response to a field in VASP, with no result, 2 runs: 41 to 50 s each on 16 vCPUs (AMD EPYC)."]}